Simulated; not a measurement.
{"material": "amorphous SiO₂/largely crystalline HfO₂ with an oxide layer of 75% Ca and 25% P", "family": "dipole layers between amorphous silica and largely crystalline hafnia", "design": {"dopant": "P", "codopant": "Ca", "share": 75}, "added_cations_1e14_per_cm2": {"Ca": 5.44, "P": 1.81}, "method": "Learned potentials made this structure. NEP89 quenched the two films, and PET-MAD relaxed them, and then, with every mass set to 25 u, melted the middle of the stack at 5000 K, held it at 3200 K for 4.5 ps, cooled it to 1400 K in 9 ps and then to 100 K, and relaxed it. r²SCAN at 500 eV (PAW, Γ point, dipole correction) then relaxed it for up to 12 steps, towards 0.12 eV/Å. Atoms tagged 0 stayed where the potentials put them, and those tagged 2 moved as one body. The undoped stacks' and crystalline oxides' values were calculated beforehand in the DFT code, with the same PAW files. A threshold shift is the vacuum step of a blank, which is the same stack with a layer of HfO₂, less this stack's. In trials with P alone, no chain of bonds joined the silica to the hafnia in 3 of 16 cells. The shift of such a cell is that of two separate faces with the oxide between them, and not of a bonded gate stack.", "check_against_measurements": "This method missed its check: for six elements, differences between mean shifts were 0.32 V off, where 0.25 was allowed and predicting no change gives 0.44. That supports a large change's direction, and not its size. The other quantities are unchecked. No measured shift was compared for Ca. No measured shift was compared for P.", "limits": "There is no silicon channel, gate metal or fixed charge, and the layer was put at the interface by hand. The potentials have no explicit long-range electrostatics. PET-MAD's energies favour large dipoles more than r²SCAN's do, so it probably exaggerates differences between layers. The slab's free faces can set its gap. The melt's height is fixed by an assumed volume for each oxide, which the added thickness mostly repeats.", "note": "This is one small glass. Its step scatters from glass to glass by 0.6 to 1.2 V, depending on the layer, so only the mean of many is a prediction. A state's shares are as the DFT code divides it among the atoms, and another division would give other shares.", "zero_of_the_shifts": "The blank only adds HfO₂ to HfO₂, which should shift nothing, yet its vacuum step lies 0.26 ± 0.05 V from that of the stack with no layer, for an unknown cause. So the zero of these shifts is unsure by about that much, and those from the blank were mostly more negative than the measured ones.", "threshold_shift_of_all_cells_V": {"mean": -0.69, "standard_error": 0.088, "cells": 128, "mean_from_the_stack_with_no_layer": -0.425}, "r2SCAN": {"vacuum_step_hafnia_less_silica_eV": -0.418, "slab_gap_eV": 4.328, "highest_filled_state_shares": {"O": 0.95, "Si": 0.0, "Hf": 0.04, "P": 0.01, "Ca": 0.0}, "lowest_empty_state_shares": {"O": 0.44, "Si": 0.04, "Hf": 0.49, "P": 0.0, "Ca": 0.04}, "threshold_shift_V": -1.373, "largest_force_left_eV_per_angstrom": 0.114, "dopants": {"Ca": {"effective_coordination_number": 4.36, "oxygen_bond_angstrom": 2.317, "share_of_its_oxygens_on_Si": 0.43, "share_of_its_oxygens_on_Hf": 0.61}, "P": {"effective_coordination_number": 3.96, "oxygen_bond_angstrom": 1.538, "share_of_its_oxygens_on_Si": 0.12, "share_of_its_oxygens_on_Hf": 0.75}}, "Si_O_Si_bridges": 44, "oxygens_on_one_Si": 8, "O_O_bonds": 0}, "structure_from_the_learned_potentials": {"cell_angstrom": [10.5, 10.5, 29.0], "elements": "O O Si O Si O Si O O O O Si O Si O O Si O O O O O O Si O O O O Si O O O Si Si Si O O Si O O Si O Si O O Si Si O O Si O Si Si O Si Si O O O O O O O O O O O Si O O Si Si Hf O O Hf O Hf Hf O O O O O O Hf O Hf O O O O O Hf Hf O Hf Hf O O Hf Hf O O Hf Hf Hf O O Hf O Hf O O O O O O Hf Hf O O O Hf O Hf O O O O O O O O O O O O Hf O O O Hf Hf O P Ca O O O O O Ca O Ca O Ca O O P Ca Ca O", "tags": "1110001100010010101011111100111101111010010011000101000010111001101101012222221122122222112122221221112112112121112222121212112111211111211211211111111111111111111", "positions_angstrom": [[7.857, 3.037, 10.383], [3.53, 4.986, 9.972], [9.973, 5.877, 11.776], [10.055, 2.446, 8.983], [4.059, 4.326, 6.033], [10.076, 6.903, 7.825], [4.643, 5.314, 11.066], [8.606, 1.842, 12.613], [9.13, 8.247, 5.946], [6.52, 6.773, 7.788], [8.006, 0.011, 5.878], [4.971, 8.248, 11.478], [5.602, 4.932, 5.967], [1.937, 6.441, 5.725], [10.289, 7.441, 11.155], [5.473, 0.71, 6.616], [4.086, 3.012, 13.101], [7.048, 4.171, 8.02], [4.475, 2.913, 14.643], [9.766, 10.467, 7.731], [9.06, 0.568, 10.268], [5.534, 8.17, 9.92], [2.01, 9.963, 9.709], [3.02, 0.613, 9.404], [5.424, 2.704, 9.731], [8.402, 6.331, 12.033], [3.003, 5.303, 5.187], [2.064, 6.485, 7.35], [8.118, 1.58, 11.151], [4.856, 1.831, 12.259], [1.339, 4.191, 8.898], [4.5, 4.383, 12.374], [3.913, 1.186, 6.46], [8.682, 7.803, 11.336], [6.648, 3.768, 9.572], [3.861, 9.244, 12.13], [4.259, 6.786, 11.604], [9.46, 9.825, 6.241], [6.11, 5.11, 10.363], [7.665, 1.368, 8.073], [1.809, 9.397, 5.983], [8.077, 7.932, 9.843], [6.841, 5.403, 6.964], [6.835, 9.361, 7.992], [8.602, 8.998, 12.46], [0.25, 3.548, 9.921], [6.793, 7.977, 8.847], [0.389, 10.054, 5.457], [3.007, 0.001, 5.75], [7.242, 8.981, 13.46], [3.948, 2.685, 5.741], [2.575, 5.205, 8.706], [1.074, 7.456, 8.186], [0.328, 6.162, 5.42], [9.141, 1.09, 8.747], [9.542, 6.713, 6.298], [2.482, 2.677, 13.009], [3.537, 4.511, 7.514], [4.556, 0.266, 9.875], [6.723, 0.756, 11.082], [9.997, 4.847, 10.542], [3.166, 1.264, 7.905], [1.465, 8.93, 7.545], [0.56, 2.738, 11.299], [1.782, 6.803, 9.505], [2.218, 7.992, 5.22], [1.448, 0.371, 12.464], [5.302, 1.406, 10.718], [8.254, 5.712, 6.185], [2.741, 1.852, 10.477], [6.946, 0.243, 7.122], [1.775, 1.801, 11.778], [9.9, 8.815, 23.376], [2.896, 2.318, 21.807], [8.145, 4.722, 23.802], [8.149, 0.908, 22.287], [9.894, 2.32, 21.804], [4.647, 0.908, 22.29], [8.213, 5.237, 18.166], [8.072, 0.99, 20.18], [2.897, 7.566, 21.79], [1.148, 9.96, 23.808], [9.34, 9.062, 18.975], [8.151, 9.964, 23.808], [9.898, 5.038, 21.988], [6.399, 8.816, 23.38], [6.397, 10.292, 21.998], [1.15, 6.153, 22.27], [10.148, 6.12, 18.157], [7.378, 4.158, 16.674], [4.645, 9.963, 23.813], [1.345, 8.56, 19.103], [9.903, 7.566, 21.788], [2.899, 3.571, 23.388], [6.398, 3.574, 23.383], [8.146, 2.278, 23.759], [2.919, 2.442, 19.617], [9.896, 3.572, 23.386], [9.9, 10.292, 21.992], [7.982, 3.548, 19.426], [0.969, 6.552, 14.81], [8.407, 2.48, 16.962], [4.649, 2.276, 23.764], [1.143, 3.654, 19.74], [6.381, 7.345, 19.665], [1.148, 0.907, 22.286], [10.05, 2.358, 19.649], [1.24, 6.264, 20.243], [1.148, 7.517, 23.746], [10.189, 7.471, 19.679], [1.148, 4.716, 23.804], [1.203, 4.697, 17.93], [4.619, 6.673, 20.242], [4.568, 1.182, 20.158], [6.398, 5.039, 21.982], [8.151, 7.524, 23.741], [6.393, 2.318, 21.803], [2.9, 5.036, 21.99], [2.844, 7.281, 19.476], [8.149, 6.156, 22.268], [1.321, 4.866, 15.835], [4.65, 4.72, 23.804], [8.242, 6.498, 20.064], [2.898, 8.814, 23.378], [9.874, 3.622, 17.797], [7.914, 10.287, 18.532], [1.144, 2.273, 23.761], [6.313, 5.832, 18.433], [1.936, 7.784, 16.235], [6.405, 9.125, 18.924], [6.4, 7.569, 21.789], [7.526, 7.931, 14.706], [1.185, 1.159, 20.07], [6.243, 8.226, 12.464], [9.619, 1.104, 18.044], [3.827, 8.224, 17.818], [4.652, 7.523, 23.741], [9.843, 7.501, 15.383], [6.236, 2.385, 19.658], [2.898, 10.291, 21.994], [2.858, 5.716, 18.25], [1.458, 0.301, 15.193], [4.648, 6.155, 22.269], [2.612, 9.725, 13.943], [0.348, 5.63, 13.086], [8.477, 7.999, 15.94], [6.823, 2.015, 14.045], [1.655, 8.105, 13.573], [3.876, 9.076, 15.402], [7.958, 7.09, 17.003], [8.77, 1.89, 15.218], [7.014, 10.4, 14.041], [4.794, 4.83, 17.192], [2.424, 2.87, 17.66], [9.74, 0.41, 13.899], [6.82, 1.48, 17.847], [1.864, 8.412, 11.184], [4.688, 3.508, 19.174], [8.678, 9.451, 16.411], [3.516, 7.875, 16.352], [0.607, 9.827, 17.408], [2.165, 2.582, 15.46], [4.141, 6.594, 15.859]]}, "structure_after_r2SCAN": {"cell_angstrom": [10.5, 10.5, 29.0], "elements": "O O Si O Si O Si O O O O Si O Si O O Si O O O O O O Si O O O O Si O O O Si Si Si O O Si O O Si O Si O O Si Si O O Si O Si Si O Si Si O O O O O O O O O O O Si O O Si Si Hf O O Hf O Hf Hf O O O O O O Hf O Hf O O O O O Hf Hf O Hf Hf O O Hf Hf O O Hf Hf Hf O O Hf O Hf O O O O O O Hf Hf O O O Hf O Hf O O O O O O O O O O O O Hf O O O Hf Hf O P Ca O O O O O Ca O Ca O Ca O O P Ca Ca O", "tags": "1110001100010010101011111100111101111010010011000101000010111001101101012222221122122222112122221221112112112121112222121212112111211111211211211111111111111111111", "positions_angstrom": [[7.852, 3.004, 10.4], [3.536, 4.961, 9.974], [10.087, 5.923, 11.71], [10.055, 2.446, 8.983], [4.059, 4.326, 6.033], [10.076, 6.903, 7.825], [4.671, 5.327, 11.032], [8.581, 1.691, 12.595], [9.13, 8.247, 5.946], [6.52, 6.773, 7.788], [8.006, 0.011, 5.878], [5.036, 8.226, 11.434], [5.602, 4.932, 5.967], [1.937, 6.441, 5.725], [10.317, 7.507, 11.084], [5.473, 0.71, 6.616], [4.254, 3.031, 13.056], [7.048, 4.171, 8.02], [4.708, 2.928, 14.579], [9.766, 10.467, 7.731], [9.088, 0.542, 10.251], [5.517, 8.159, 9.866], [2.005, 9.965, 9.723], [3.012, 0.612, 9.397], [5.441, 2.695, 9.681], [8.524, 6.339, 12.058], [3.003, 5.303, 5.187], [2.064, 6.485, 7.35], [8.099, 1.517, 11.128], [4.939, 1.832, 12.186], [1.349, 4.172, 8.873], [4.615, 4.424, 12.356], [3.913, 1.186, 6.46], [8.704, 7.812, 11.338], [6.664, 3.758, 9.568], [3.984, 9.281, 12.054], [4.25, 6.802, 11.55], [9.46, 9.825, 6.241], [6.134, 5.122, 10.325], [7.665, 1.368, 8.073], [1.809, 9.397, 5.983], [8.063, 7.917, 9.856], [6.841, 5.403, 6.964], [6.835, 9.361, 7.992], [8.615, 9.022, 12.453], [0.264, 3.553, 9.91], [6.793, 7.977, 8.847], [0.389, 10.054, 5.457], [3.007, 0.001, 5.75], [7.23, 8.935, 13.434], [3.948, 2.685, 5.741], [2.577, 5.198, 8.71], [1.074, 7.456, 8.186], [0.328, 6.162, 5.42], [9.141, 1.09, 8.747], [9.542, 6.713, 6.298], [2.633, 2.758, 12.958], [3.537, 4.511, 7.514], [4.551, 0.255, 9.816], [6.732, 0.674, 10.947], [10.014, 4.87, 10.494], [3.166, 1.264, 7.905], [1.465, 8.93, 7.545], [0.614, 2.777, 11.303], [1.792, 6.782, 9.495], [2.218, 7.992, 5.22], [1.563, 0.457, 12.482], [5.326, 1.38, 10.645], [8.254, 5.712, 6.185], [2.776, 1.875, 10.442], [6.946, 0.243, 7.122], [1.864, 1.877, 11.774], [10.443, 8.672, 23.01], [3.439, 2.175, 21.441], [8.688, 4.579, 23.436], [8.692, 0.765, 21.921], [10.437, 2.177, 21.438], [5.19, 0.765, 21.924], [8.701, 5.165, 17.845], [8.607, 0.88, 19.815], [3.44, 7.422, 21.424], [1.691, 9.817, 23.442], [9.954, 9.035, 18.528], [8.694, 9.821, 23.442], [10.441, 4.895, 21.622], [6.942, 8.674, 23.014], [6.94, 10.149, 21.632], [1.693, 6.01, 21.904], [10.61, 6.122, 17.785], [7.996, 4.134, 16.278], [5.188, 9.82, 23.447], [1.92, 8.508, 19.015], [10.446, 7.423, 21.422], [3.442, 3.428, 23.022], [6.94, 3.431, 23.018], [8.689, 2.135, 23.394], [3.473, 2.36, 19.291], [10.439, 3.429, 23.02], [10.442, 10.149, 21.626], [8.51, 3.44, 19.067], [1.199, 6.539, 14.693], [8.963, 2.442, 16.69], [5.192, 2.133, 23.398], [1.686, 3.537, 19.543], [6.916, 7.238, 19.273], [1.691, 0.764, 21.92], [10.574, 2.283, 19.33], [1.738, 6.097, 19.799], [1.691, 7.374, 23.38], [10.706, 7.444, 19.33], [1.691, 4.573, 23.438], [1.687, 4.734, 17.839], [5.173, 6.569, 19.895], [5.108, 1.052, 19.793], [6.941, 4.896, 21.616], [8.694, 7.38, 23.376], [6.936, 2.176, 21.437], [3.443, 4.893, 21.624], [3.406, 7.182, 19.172], [8.692, 6.014, 21.902], [1.651, 4.874, 15.669], [5.192, 4.577, 23.438], [8.768, 6.421, 19.719], [3.441, 8.671, 23.012], [10.458, 3.561, 17.544], [8.438, 10.19, 18.13], [1.687, 2.13, 23.395], [6.794, 5.632, 18.13], [2.385, 7.619, 16.034], [6.958, 9.086, 18.694], [6.943, 7.426, 21.424], [7.612, 7.857, 14.632], [1.721, 1.003, 19.619], [6.335, 8.108, 12.378], [10.146, 1.064, 17.728], [4.311, 8.154, 17.524], [5.194, 7.38, 23.376], [9.983, 7.396, 15.138], [6.766, 2.253, 19.316], [3.441, 10.148, 21.628], [3.44, 5.624, 17.929], [1.892, 0.313, 15.223], [5.191, 6.012, 21.903], [2.87, 9.752, 13.875], [0.605, 5.683, 12.912], [8.69, 7.983, 15.749], [7.003, 1.926, 14.173], [1.771, 8.214, 13.512], [4.245, 8.971, 15.128], [8.288, 7.188, 16.955], [9.248, 1.767, 14.986], [6.8, 10.317, 13.985], [5.221, 4.681, 16.822], [2.894, 2.849, 17.416], [9.99, 0.231, 13.7], [7.346, 1.415, 17.472], [1.963, 8.36, 11.177], [5.224, 3.389, 18.849], [8.895, 9.473, 16.048], [3.958, 7.758, 16.07], [1.398, 10.093, 17.568], [2.27, 2.617, 15.339], [4.643, 6.522, 15.57]]}, "run_times": ["melt and quench of 2 cells with the learned potential PET-MAD, 64 runs (163 atoms): 2,156 to 5,299 s each on 4 vCPUs (AMD EPYC, Intel Xeon).", "r²SCAN relaxation, 128 runs (163 atoms): 114 to 1,486 s each on 16 vCPUs (AMD EPYC, Intel Xeon).", "HSE06 single point, 4 runs (163 atoms): 415 to 686 s each on 16 vCPUs (AMD EPYC, Intel Xeon)."]}